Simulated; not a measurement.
{"film": "amorphous InGaZnO₄ (cooled at 270 K/ps)", "defect": "one added H", "method": "Plane-wave PAW DFT in VASP 6.6.1, with the potentials In_d, Ga_d_GW, Zn, O and H, at 450 eV, in a periodic amorphous cell of about 72 metal atoms, made self-consistent at the one k-point (¼, ¼, ¼). Each run begins with a rough one in PBEsol, which in a charged cell gives a BRMIX warning, as it starts from neutral atoms. Every run is a single point at a structure that r²SCAN relaxed in our DFT code, in a cell that a learned potential had quenched. A defect's structure is a minimum from a search about one site. It needn't be the lowest there, nor its charge the stable one. The cell has one defect for about 100 O, and a uniform background cancels any charge. Its O are matched to the perfect film's by the least movement, which also names any vacant site, and a distance from the defect is from the nearest of that site and its H. r²SCAN and LAK are meta-GGAs, and HSE06 is a screened hybrid. A quadrupole coupling, as NMR sees it, is C_Q = eQV_zz/h, where V_zz is the largest principal value in size of the electric field gradient at the nucleus, with the atoms at rest and no spin. η is that tensor's asymmetry, from 0 to 1, and near 1 the sign of C_Q means little. Q is 2.85783 for ²H, −25.58 for ¹⁷O, 772 for ¹¹⁵In, 107 for ⁷¹Ga and 122 for ⁶⁷Zn, in mb (Pyykkö, Mol. Phys. 116, 1328, 2018), the last good to 8%. The cores are frozen, so their polarisation is left out. The atoms described are any H, any hydroxyl's O, the nearest metal to any H on metal and, where electrons are trapped, the nearby metal or pair of metals whose spheres gain most s electrons in r²SCAN. Beside an H, those must also match the metals that hold the electrons in our DFT code. If that leaves no O or no metal, the most changed one is added, which is that within 4 Å whose 1s level the defect moves most, up or down. In, Ga and Zn count as bonded to O within 2.65, 2.35 and 2.5 Å, and to H within 2.45, 2.2 and 2.25, and H to O within 1.3.", "film's_making": "The film is modelled by 8 cubic, periodic and stoichiometric cells of 168 atoms, with no surface and no hydrogen of their own. A learned potential cooled each from a melt, at 270 K/ps from 1,900 to 700 K, at no pressure. r²SCAN relaxed the cells to zero pressure, though a cube keeps a shear stress of about 1 GPa, and aged them: it put a vacancy (neutral, and +2) or a proton at each O, or a hydride beside each metal atom, relaxed, undid that and relaxed again, and kept any form that was over 0.04 eV lower with no O–O or metal–metal bond. A wider search can still find lower ones. A sputtered or ALD film isn't made so, and its structure may differ.", "known_errors": "Against PySCF's r²SCAN with all electrons in 11 small molecules, the gradients at In, Ga and Zn were on average 10 to 12% too small with the usual potentials, and 2 to 4% with semicore ones, which free the next s and p shells. With either they were about 4% too small at O, and 3% too large at H. In four cells of amorphous InGaZnO₄, semicore potentials raised In's by 10%, Ga's by 9% and Zn's by 4%. No value here is corrected for that. In five defects' cells with the usual potentials, a cutoff of 600 eV or four k-points moved an element's in r²SCAN by under 1% on average. No larger cell was tried, and no second code has repeated a film.", "lab_check": "Against seven measured couplings of Zn, Ga and O in crystalline oxides and hydroxides, r²SCAN's median miss was 20%, which misses our bar of 15%, LAK's 20% and HSE06's 18%. r²SCAN's were 20 to 26% too small at three Ga, 43% at the one Zn, and up to 17% too large at three O. With semicore potentials, which we tried afterwards, its median miss was 18%. We found none at In or H, or in a film.", "series": "Quadrupole couplings: added H atoms in amorphous InGaZnO₄ (cooled at 270 K/ps)", "cell": {"name": "cell 7, site 154", "atoms_with_no_defect": "In24 Ga24 Zn24 O96", "side_Å": 12.9, "film's_density_g/cm³": 5.75}, "charge": "−1", "hydrogen_is": "H on metal", "atoms_within_4_Å_of_the_defect_or_described_below,_by_their_numbers_in_this_cell,_xyz_in_Å": "H 168: 0.00 0.00 0.00; Zn 57: 1.67 -0.32 -0.06; In 8: -1.41 -0.24 1.06; O 154: -0.81 1.60 -1.74; Ga 27: -0.53 2.48 -0.12; O 121: 1.39 -1.73 1.30; O 93: 1.82 -0.64 -1.94; O 163: 1.11 2.48 0.63; O 104: -1.82 1.87 1.09; O 92: -2.98 -0.27 -0.50; O 131: -1.91 -2.34 1.11; Zn 67: -0.05 -3.14 0.89; Zn 59: 0.57 -2.00 -2.54; In 14: 0.85 0.94 -3.05; O 151: -0.03 -3.17 -1.14; O 75: 3.30 0.84 0.13; O 167: -1.48 -0.49 3.13; O 164: 1.59 0.78 3.04; Zn 50: -2.84 1.29 -1.88; O 115: -0.45 -0.85 -3.70; In 7: 1.30 -1.29 3.43; Zn 64: 3.25 0.74 2.03", "about_this_form": ["This form came from a search for H on metal, which usually isn't the lowest at this charge: in r²SCAN a hydroxyl beside a metal–metal bond is often lower."], "nuclei": [{"nucleus": "²H of atom 168", "is": "an H on metal", "neighbours_(and_how_many_O_each_metal_has)": "Zn at 1.70 Å (3 O), In at 1.78 Å (4 O); nearest O at 2.50 and 2.57 Å", "C_Q_MHz": {"r²SCAN": 0.08, "LAK": 0.082, "HSE06": 0.083}, "η": {"r²SCAN": 0.15, "LAK": 0.16, "HSE06": 0.14}}, {"nucleus": "¹⁷O of atom 93", "is": "the most changed O within 4 Å", "neighbours_(and_how_many_O_each_metal_has)": "Zn at 1.92 Å (3 O), Zn at 1.95 Å (4 O), Zn at 2.05 Å (5 O), In at 2.16 Å (6 O)", "from_the_defect_Å": 2.74, "in_the_perfect_film": "Zn at 1.89 Å (4 O), Zn at 1.94 Å (4 O), Zn at 2.08 Å (5 O), In at 2.11 Å (6 O)", "moved_from_there_Å": 0.17, "in_the_perfect_film_in_r²SCAN": {"C_Q_MHz": -2.11, "η": 0.54}, "C_Q_MHz": {"r²SCAN": 2.23, "LAK": 2.05, "HSE06": 2.33}, "η": {"r²SCAN": 0.89, "LAK": 0.92, "HSE06": 0.91}}, {"nucleus": "⁶⁷Zn of atom 57", "is": "the nearest metal to an H on metal", "neighbours": "O at 1.92, 1.98 and 2.00 Å; H at 1.70 Å; nearest metal Zn at 2.82 Å", "from_the_defect_Å": 1.7, "in_the_perfect_film": "O at 1.89, 1.90, 2.01 and 2.11 Å; nearest metal Zn at 2.84 Å", "moved_from_there_Å": 0.38, "in_the_perfect_film_in_r²SCAN": {"C_Q_MHz": -26.1, "η": 0.97}, "C_Q_MHz": {"r²SCAN": 23.2, "LAK": 23.4, "HSE06": 23.5}, "η": {"r²SCAN": 0.7, "LAK": 0.7, "HSE06": 0.73}}], "other_atoms_within_4_Å": {"columns": "the atom (and its neighbours), its distance from the defect in Å, C_Q in MHz in the perfect film in r²SCAN, the same here in r²SCAN, LAK and HSE06, and η here in r²SCAN", "rows": ["In 8 (4 O and 1 H, was 5 O) 1.78 219 -174 -174 -180 0.93", "O 154 (InGaZn2, was InGaZn) 2.50 3.94 4.26 4.09 4.38 0.37", "Ga 27 (4 O) 2.54 -16.9 -16.5 -16.6 -17.3 0.57", "O 121 (In2Zn2) 2.57 2.59 -1.34 -1.28 -1.32 0.89", "O 163 (InGaZn) 2.79 3.75 3.66 3.54 3.76 0.85", "O 104 (InGaZn) 2.83 5.73 5.15 4.81 5.36 0.61", "O 92 (In3Zn) 3.03 1.20 0.85 0.91 0.79 0.85", "O 131 (In3Zn) 3.22 -1.71 -1.22 -1.26 -1.23 0.75", "Zn 67 (5 O) 3.26 22.2 10.4 10.6 10.5 0.38", "Zn 59 (4 O) 3.28 17.5 -15.6 -15.9 -16.2 0.69", "In 14 (6 O) 3.31 -181 -147 -145 -156 0.34", "O 151 (InZn3) 3.37 2.77 2.46 2.27 2.57 0.81", "O 75 (InGaZn2) 3.41 -3.54 -3.84 -3.65 -3.99 0.32", "O 167 (In3, was In4) 3.50 -3.07 -3.94 -3.63 -4.22 0.97", "O 164 (InGaZn) 3.52 3.94 3.96 3.71 4.09 0.61", "Zn 50 (5 O) 3.64 -6.6 6.5 6.7 6.5 0.96", "O 115 (InGa2Zn) 3.82 2.28 2.18 2.03 2.25 0.83", "In 7 (6 O) 3.89 167 210 209 222 0.37", "Zn 64 (4 O) 3.90 31.0 24.9 25.5 25.3 0.46"]}, "run_times": ["r²SCAN ground state, with core levels and field gradients, in VASP, 2 runs (168 to 169 atoms): 661 to 680 s each on 16 vCPUs (AMD EPYC, Intel Xeon).", "LAK ground state, with core levels and field gradients, in VASP (169 atoms): 859 s on 16 vCPUs (Intel Xeon).", "HSE06 ground state, with core levels and field gradients, in VASP (169 atoms): 3,155 s on 16 vCPUs (AMD EPYC)."]}